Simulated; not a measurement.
{"formula": "C20H10ClFN2O", "space_group": "P-1", "property": "relaxed structure and formation energy", "method": {"name": "r²SCAN+rVV10", "program": "dft", "known_error": "On molecular and organic crystals with hydrogen in our tests, none with a Hubbard U, it put 14 formation energies 0.1 eV per atom below their measured enthalpies, and made volumes 5% too small, on average. Its competing phases and elements may have used any of our builds. Put on one zero, their energies agreed within 0.13 meV per atom in nine of ten, but about one magnetic run in fifty ended in another state."}, "notes": ["The hull is built from a list of measured and predicted phases of these elements, in the same method. Most of those were relaxed by a learned potential and then loosely by DFT, which in a few left the potential's cell as it was.", "The formation energy leaves out zero-point energy, which matters with so much hydrogen.", "The cohesive energy is relative to free atoms, and not to free molecules.", "An organic compound can lie far above the hull and still keep, since its bonds change only over high barriers.", "The groups are judged by their atoms' distances, and leave out bonds to metals.", "A label such as C1 counts that element's sites, in the structure's order.", "The formation energy is relative to graphite, H₂ molecules, O₂ molecules, N₂ molecules, Cl₂ molecules and F₂ molecules.", "Our list of phases has no other structure of this formula, so none was compared."], "caution": "Some of these results are doubtful; see the notes after them.", "values": {"formation_energy_eV_per_atom": -0.074, "energy_above_hull_meV_per_atom": 304, "cohesive_energy_eV_per_atom": 5.56, "band_gap_eV": 1.58, "gap_is_direct": true, "least_direct_gap_eV": 1.58, "density_g_per_cm3": 1.62, "volume_Å3_per_atom": 10.23, "magnetic_order": "none", "covalent_groups_of_non_metals_per_formula_unit": {"C20H10ClFN2O": 1}, "dimensions_of_bonding": 0, "is_polar": false, "nearest_neighbours_Å": {"C–H": 1.08, "C–O": 1.22, "C–F": 1.34, "C–N": 1.34, "C–C": 1.36, "C–Cl": 1.73}, "neighbours": {"C1": "1 F at 1.34 Å and 2 C at 1.36 and 1.41 Å", "C2, C3, C6, C9, C10, C13, C14, C16, C18 and C20": "1 H at 1.08 Å and 2 C at 1.36 to 1.43 Å (C–C–C 117 to 124°)", "C4": "1 O at 1.22 Å, 1 N at 1.42 Å and 1 C at 1.49 Å", "C5 and C8": "3 C at 1.38 to 1.49 Å", "C7": "2 C at 1.39 and 1.40 Å (121° apart) and 1 Cl at 1.73 Å", "C11, C12, C17 and C19": "2 C at 1.37 to 1.46 Å and 1 N at 1.34 to 1.41 Å", "C15": "3 C (1 at 1.38, 1 at 1.40 and 1 at 1.41 Å)", "H1, H2, H3, H4, H5, H6, H7, H8, H9 and H10": "1 C at 1.08 Å", "O": "1 C at 1.22 Å", "N1": "3 C (1 at 1.40, 1 at 1.41 and 1 at 1.42 Å)", "N2": "2 C at 1.34 and 1.35 Å (118° apart)", "Cl": "1 C at 1.73 Å", "F": "1 C at 1.34 Å"}, "lowest_mixture_of_other_formulas": [{"formula": "C", "share_of_atoms": 0.571}, {"formula": "NH4Cl", "space_group": "P-43m", "share_of_atoms": 0.171, "formation_energy_eV_per_atom": -0.706, "structure_is_from": "the Materials Project"}, {"formula": "NH4F", "space_group": "P-43m", "share_of_atoms": 0.171, "formation_energy_eV_per_atom": -0.962, "structure_is_from": "our own calculations"}, {"formula": "H2O", "space_group": "R-3", "share_of_atoms": 0.086, "formation_energy_eV_per_atom": -1.067, "structure_is_from": "the Materials Project"}], "energy_above_that_mixture_meV_per_atom": 304}, "structure": {"cell": {"a": 8.022, "b": 8.392, "c": 11.944, "alpha": 93.71, "beta": 101.1, "gamma": 113.2}, "sites": [["C", "2i", 0.0118, 0.3554, 0.1772], ["C", "2i", 0.0481, 0.3048, 0.077], ["C", "2i", 0.1002, 0.5282, 0.2377], ["C", "2i", 0.1684, 0.2518, 0.8354], ["C", "2i", 0.1803, 0.4333, 0.0308], ["C", "2i", 0.1946, 0.1273, 0.4464], ["C", "2i", 0.2088, 0.2391, 0.5421], ["C", "2i", 0.2282, 0.4048, 0.9271], ["C", "2i", 0.2311, 0.6536, 0.1957], ["C", "2i", 0.24, -0.0143, 0.4627], ["C", "2i", 0.2662, 0.2102, 0.654], ["C", "2i", 0.277, 0.613, 0.0916], ["C", "2i", 0.2987, 0.9557, 0.5735], ["C", "2i", 0.3113, 0.0673, 0.6687], ["C", "2i", 0.3573, 0.5453, 0.8927], ["C", "2i", 0.3916, 0.2056, 0.1958], ["C", "2i", 0.3884, 0.4966, 0.7863], ["C", "2i", 0.4215, 0.1564, 0.0921], ["C", "2i", 0.4474, 0.7153, 0.9563], ["C", "2i", 0.4847, 0.3795, 0.2595], ["H", "2i", 0.0222, 0.8301, 0.9658], ["H", "2i", 0.0601, 0.5573, 0.3154], ["H", "2i", 0.1405, 0.147, 0.3606], ["H", "2i", 0.2255, 0.8969, 0.3877], ["H", "2i", 0.3019, 0.7883, 0.2389], ["H", "2i", 0.2889, 0.1073, 0.2307], ["H", "2i", 0.3332, 0.8445, 0.5863], ["H", "2i", 0.3563, 0.0466, 0.7559], ["H", "2i", 0.35, 0.0222, 0.0482], ["H", "2i", 0.453, 0.409, 0.3405], ["O", "2i", 0.0535, 0.1018, 0.8268], ["N", "2i", 0.2726, 0.3178, 0.752], ["N", "2i", 0.406, 0.7466, 0.0566], ["Cl", "2i", 0.1456, 0.4119, 0.5205], ["F", "2i", 0.1162, 0.7627, 0.7781]], "relaxed_in": "r²SCAN+rVV10", "before_relaxation": {"source": "a measured one from the Crystallography Open Database", "space_group": "P-1", "cell": {"a": 8.351, "b": 8.529, "c": 12.108, "alpha": 94.43, "beta": 100.12, "gamma": 114.11}, "sites": [["C", "2i", 0.0089, 0.35, 0.1701], ["C", "2i", 0.0439, 0.3033, 0.0709], ["C", "2i", 0.0983, 0.5185, 0.2336], ["C", "2i", 0.1656, 0.2564, 0.8325], ["C", "2i", 0.1769, 0.4323, 0.0283], ["C", "2i", 0.1963, 0.1374, 0.4506], ["C", "2i", 0.2092, 0.2447, 0.546], ["C", "2i", 0.2263, 0.4068, 0.926], ["C", "2i", 0.2275, 0.6436, 0.1955], ["C", "2i", 0.2412, 0.0006, 0.4634], ["C", "2i", 0.2652, 0.2161, 0.6542], ["C", "2i", 0.2735, 0.6077, 0.0917], ["C", "2i", 0.2981, 0.97, 0.5703], ["C", "2i", 0.3102, 0.0775, 0.666], ["C", "2i", 0.357, 0.5456, 0.8956], ["C", "2i", 0.3884, 0.2074, 0.185], ["C", "2i", 0.3904, 0.4996, 0.7906], ["C", "2i", 0.4206, 0.1605, 0.0841], ["C", "2i", 0.4469, 0.7125, 0.9614], ["C", "2i", 0.4819, 0.3785, 0.2511], ["H", "2i", 0.0178, 0.8104, 0.9682], ["H", "2i", 0.0689, 0.544, 0.3012], ["H", "2i", 0.1576, 0.1571, 0.3783], ["H", "2i", 0.2332, 0.9279, 0.3993], ["H", "2i", 0.2876, 0.7551, 0.238], ["H", "2i", 0.3001, 0.123, 0.2127], ["H", "2i", 0.3283, 0.8771, 0.578], ["H", "2i", 0.3483, 0.0571, 0.7381], ["H", "2i", 0.3568, 0.0467, 0.0453], ["H", "2i", 0.4561, 0.405, 0.3199], ["O", "2i", 0.0497, 0.109, 0.8213], ["N", "2i", 0.2718, 0.3223, 0.7533], ["N", "2i", 0.4036, 0.7424, 0.0603], ["Cl", "2i", 0.1476, 0.4145, 0.5288], ["F", "2i", 0.1205, 0.7699, 0.7886]]}}, "measured": ["Measured at an unlisted temperature: a = 8.351 Å, b = 8.529 Å, c = 12.108 Å, α = 94.43°, β = 100.12° and γ = 114.11° (Wang et al., Organic letters, 2012; COD 1508628). The relaxed volume is 6.3% smaller. In the measured cell, the relaxed fractional coordinates put every atom but H within 0.14 Å of its measured place, and every H within 0.32 Å. A measured place of H is often rough, above all where it was found with X-rays, which hardly see H and put it too near the atom that it is bonded to."], "notes_on_the_results": {"notes": ["DFT reaches this structure both by itself and after a learned potential has taken the relaxation's first steps. No distortion of lower symmetry was looked for, except any that an order of spins or orbitals brings, so the crystal may be unstable against one.", "Its volume ends 6% smaller than in the measured structure from which it began. The calculation leaves out thermal and zero-point expansion.", "The strongest bonds, judged by their lengths, form separate C₂₀H₁₀ON₂ClF groups, and the shortest contact between those is H–H at 2.21 Å. Between atoms other than H it is C–F at 2.96 Å.", "The NH₄F in the mixture lies 11 meV per atom below a measured form, which is in space group P6_3mc (COD 2107259).", "No moments survive from a start with parallel spins.", "The band gap is direct, at the zone-boundary point k = (0.5, 0, −0.5). The conduction bands are as low at the zone-boundary point k = (0.5, 0, 0), to within 0.01 eV. Here k is in the reciprocal axes of the conventional cell.", "In our tests on crystals of molecules, so narrow a gap in r²SCAN+rVV10 was typically 25 to 40% narrower than HSE06's, which may itself be too narrow."]}, "run_times": {"relaxation_and_ground_state": ["The learned potential PET-MAD, first guess at the structure, which DFT may not use (70 atoms): 70 s on 4 vCPUs (AMD EPYC).", "r²SCAN+rVV10 single point, 2 runs (70 atoms, 18 k-points, spin-polarised): 34 to 38 s each on 16 vCPUs (Intel Xeon).", "r²SCAN+rVV10 relaxation, 4 runs (70 atoms): from 18 s (18 k-points, 2 steps) to 56 s (18 k-points, 14 steps) on 16 vCPUs (Intel Xeon), summing to 2.7 min.", "r²SCAN+rVV10 single point with band energies, 3 runs (70 atoms, 18 k-points): from 27 s to 42 s (both of those: bands at 45 k-points) on 16 vCPUs (Intel Xeon), summing to 1.8 min.", "Together these used 97 vCPU-minutes."]}}